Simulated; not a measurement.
{"material": "amorphous SiO₂/largely crystalline HfO₂ with an oxide layer of 75% Li and 25% W", "family": "dipole layers between amorphous silica and largely crystalline hafnia", "design": {"dopant": "Li", "codopant": "W", "share": 25}, "added_cations_1e14_per_cm2": {"Li": 5.44, "W": 1.81}, "method": "Learned potentials made this structure. NEP89 quenched the two films, and PET-MAD relaxed them, and then, with every mass set to 25 u, melted the middle of the stack at 5000 K, held it at 3200 K for 4.5 ps, cooled it to 1400 K in 9 ps and then to 100 K, and relaxed it. r²SCAN at 500 eV (PAW, Γ point, dipole correction) then relaxed it for up to 12 steps, towards 0.12 eV/Å. Atoms tagged 0 stayed where the potentials put them, and those tagged 2 moved as one body. The undoped stacks' and crystalline oxides' values were calculated beforehand in the DFT code, with the same PAW files. A threshold shift is the vacuum step of a blank, which is the same stack with a layer of HfO₂, less this stack's.", "check_against_measurements": "This method missed its check: for six elements, differences between mean shifts were 0.32 V off, where 0.25 was allowed and predicting no change gives 0.44. That supports a large change's direction, and not its size. The other quantities are unchecked. No measured shift was compared for Li. No measured shift was compared for W.", "limits": "There is no silicon channel, gate metal or fixed charge, and the layer was put at the interface by hand. The potentials have no explicit long-range electrostatics. PET-MAD's energies favour large dipoles more than r²SCAN's do, so it probably exaggerates differences between layers. The slab's free faces can set its gap. The melt's height is fixed by an assumed volume for each oxide, which the added thickness mostly repeats.", "note": "This is one small glass. Its step scatters from glass to glass by 0.6 to 1.2 V, depending on the layer, so only the mean of many is a prediction. A state's shares are as the DFT code divides it among the atoms, and another division would give other shares.", "zero_of_the_shifts": "The blank only adds HfO₂ to HfO₂, which should shift nothing, yet its vacuum step lies 0.26 ± 0.05 V from that of the stack with no layer, for an unknown cause. So the zero of these shifts is unsure by about that much, and those from the blank were mostly more negative than the measured ones.", "threshold_shift_of_all_cells_V": {"mean": -0.741, "standard_error": 0.079, "cells": 127, "mean_from_the_stack_with_no_layer": -0.474}, "r2SCAN": {"vacuum_step_hafnia_less_silica_eV": -0.943, "slab_gap_eV": 4.293, "highest_filled_state_shares": {"Si": 0.0, "O": 0.93, "Hf": 0.06, "Li": 0.01, "W": 0.0}, "lowest_empty_state_shares": {"Si": 0.0, "O": 0.44, "Hf": 0.5, "Li": 0.01, "W": 0.05}, "threshold_shift_V": -0.597, "largest_force_left_eV_per_angstrom": 0.098, "dopants": {"Li": {"effective_coordination_number": 3.17, "oxygen_bond_angstrom": 1.995, "share_of_its_oxygens_on_Si": 0.47, "share_of_its_oxygens_on_Hf": 0.58}, "W": {"effective_coordination_number": 3.91, "oxygen_bond_angstrom": 1.778, "share_of_its_oxygens_on_Si": 0.0, "share_of_its_oxygens_on_Hf": 0.5}}, "Si_O_Si_bridges": 43, "oxygens_on_one_Si": 10, "O_O_bonds": 0}, "structure_from_the_learned_potentials": {"cell_angstrom": [10.5, 10.5, 29.0], "elements": "Si O Si O O O O Si Si Si O Si Si O O O O O Si O O O Si Si O O Si O O Si Si O Si O O O O O Si O O Si O O O O O Si Si O O O O Si Si O O O O O O Si Si O O O O Si O Si O O O Hf Hf O Hf Hf O Hf Hf O O O O O O O O O Hf Hf Hf O O O O O O O Hf Hf Hf Hf O O O O Hf O O O Hf O O Hf O O O O O Hf O O O O O Hf O O O O Hf O Hf Hf Hf Hf O O O O O Hf Li O O W Li O O Li O W O Li O O O Li Li", "tags": "11111001000011011001110101010110000100111000010100101100000111001011101122211121121121111122211112121112121211111212221211212212111211111211122111111111111111111", "positions_angstrom": [[6.508, 5.717, 9.913], [10.4, 1.206, 15.253], [1.13, 4.054, 10.711], [4.368, 3.189, 12.644], [8.671, 5.937, 13.23], [4.228, 0.771, 6.258], [3.615, 0.023, 8.612], [0.282, 6.768, 10.407], [8.544, 1.323, 6.374], [1.654, 8.799, 6.878], [7.317, 7.693, 6.355], [6.32, 3.353, 6.41], [8.299, 7.03, 12.114], [7.345, 0.051, 10.186], [10.498, 6.438, 8.799], [7.089, 6.434, 11.216], [0.093, 5.229, 11.053], [3.289, 8.769, 6.709], [4.272, 9.977, 7.228], [7.502, 8.276, 12.813], [0.787, 0.517, 12.682], [4.908, 6.129, 10.065], [1.027, 1.058, 6.089], [5.68, 2.948, 9.414], [3.034, 5.487, 8.275], [5.419, 1.586, 10.157], [7.544, 6.204, 6.998], [9.492, 7.503, 11.133], [8.376, 9.32, 8.238], [6.547, 1.112, 13.968], [5.91, 0.261, 10.946], [3.107, 3.1, 7.384], [0.102, 6.146, 7.219], [7.594, 2.522, 5.825], [7.888, 10.376, 5.958], [9.158, 10.129, 13.487], [9.104, 5.886, 6.691], [1.35, 9.315, 8.42], [0.526, 1.057, 11.179], [9.818, 0.511, 10.212], [1.668, 7.434, 10.817], [2.081, 4.222, 7.919], [1.308, 1.248, 7.695], [0.946, 4.78, 6.912], [2.177, 1.953, 5.311], [0.519, 2.703, 11.416], [8.712, 1.345, 8.018], [8.027, 9.16, 14.11], [7.343, 9.203, 6.958], [6.665, 4.953, 6.417], [6.85, 10.134, 14.63], [1.139, 9.95, 5.831], [6.204, 0.82, 12.437], [3.683, 5.124, 9.752], [8.544, 0.18, 9.142], [5.803, 9.532, 7.35], [6.145, 2.661, 7.888], [0.892, 7.412, 6.57], [7.179, 6.339, 8.576], [9.829, 3.813, 14.169], [1.264, 3.612, 9.17], [0.099, 0.042, 14.103], [2.012, 0.276, 8.806], [4.918, 3.121, 5.573], [2.588, 4.844, 10.95], [10.025, 1.533, 5.729], [1.873, 0.663, 10.349], [9.334, 5.298, 14.58], [6.72, 4.101, 9.989], [3.613, 2.255, 6.084], [4.263, 3.66, 9.537], [8.624, 8.236, 15.234], [2.008, 9.648, 21.84], [9.014, 7.976, 22.97], [0.275, 5.54, 21.362], [0.245, 6.29, 19.489], [9.05, 2.623, 20.747], [7.165, 6.082, 17.073], [9.024, 4.55, 21.868], [3.994, 5.546, 17.471], [5.728, 8.156, 19.319], [7.265, 6.731, 23.098], [5.553, 9.966, 18.159], [7.175, 1.113, 20.565], [5.513, 1.584, 22.544], [2.428, 2.327, 14.803], [7.294, 6.434, 19.327], [5.599, 1.958, 18.747], [2.036, 9.805, 18.124], [6.256, 6.89, 15.301], [3.756, 0.249, 22.377], [7.257, 0.248, 22.389], [5.512, 7.985, 22.964], [2.453, 4.298, 17.37], [3.775, 3.612, 20.312], [0.298, 8.929, 19.868], [3.738, 1.539, 16.958], [3.767, 9.171, 23.68], [9.705, 9.377, 17.622], [9.015, 1.58, 22.56], [0.281, 0.147, 18.785], [1.74, 2.609, 16.812], [3.742, 0.276, 18.624], [3.775, 5.543, 21.36], [3.507, 6.159, 19.315], [2.014, 1.584, 22.542], [8.99, 6.827, 17.422], [2.003, 7.077, 21.164], [5.484, 2.619, 16.736], [3.723, 1.07, 20.503], [0.816, 9.31, 14.854], [7.568, 9.122, 19.341], [1.998, 2.657, 20.748], [5.525, 4.557, 21.857], [9.104, 1.432, 18.889], [0.254, 0.246, 22.387], [5.505, 7.076, 21.158], [3.765, 6.729, 23.101], [7.374, 1.849, 16.806], [0.26, 9.166, 23.689], [4.28, 7.422, 13.203], [7.251, 0.609, 18.585], [7.254, 9.169, 23.689], [8.174, 4.812, 15.726], [2.024, 4.554, 21.859], [0.265, 6.725, 23.107], [7.308, 3.637, 20.315], [7.28, 5.541, 21.36], [0.261, 3.618, 20.314], [7.811, 2.123, 14.035], [5.436, 7.161, 17.633], [5.514, 9.649, 21.828], [9.021, 2.645, 15.666], [3.815, 8.829, 19.578], [10.448, 8.005, 16.148], [9.169, 7.756, 19.196], [5.543, 2.689, 20.757], [2.011, 7.98, 22.969], [1.38, 7.274, 17.419], [5.818, 4.542, 17.582], [0.34, 1.112, 20.629], [9.018, 7.073, 21.162], [9.008, 9.644, 21.843], [1.982, 7.862, 19.214], [3.148, 8.844, 10.737], [3.43, 6.62, 15.834], [10.478, 6.217, 15.193], [4.622, 7.612, 14.935], [5.621, 8.011, 11.895], [1.776, 1.774, 18.672], [5.324, 1.704, 14.86], [3.792, 0.587, 15.224], [10.413, 3.303, 16.957], [3.521, 3.618, 14.08], [2.529, 4.982, 13.668], [0.558, 5.394, 17.707], [4.553, 4.138, 15.54], [4.296, 9.27, 15.374], [4.973, 9.484, 10.972], [8.938, 3.052, 12.74], [2.498, 6.412, 12.351]]}, "structure_after_r2SCAN": {"cell_angstrom": [10.5, 10.5, 29.0], "elements": "Si O Si O O O O Si Si Si O Si Si O O O O O Si O O O Si Si O O Si O O Si Si O Si O O O O O Si O O Si O O O O O Si Si O O O O Si Si O O O O O O Si Si O O O O Si O Si O O O Hf Hf O Hf Hf O Hf Hf O O O O O O O O O Hf Hf Hf O O O O O O O Hf Hf Hf Hf O O O O Hf O O O Hf O O Hf O O O O O Hf O O O O O Hf O O O O Hf O Hf Hf Hf Hf O O O O O Hf Li O O W Li O O Li O W O Li O O O Li Li", "tags": "11111001000011011001110101010110000100111000010100101100000111001011101122211121121121111122211112121112121211111212221211212212111211111211122111111111111111111", "positions_angstrom": [[6.51, 5.716, 9.91], [10.383, 1.228, 15.189], [1.113, 4.088, 10.698], [4.339, 3.292, 12.548], [8.716, 6.014, 13.186], [4.228, 0.771, 6.258], [3.615, 0.023, 8.612], [0.276, 6.799, 10.392], [8.544, 1.323, 6.374], [1.654, 8.799, 6.878], [7.317, 7.693, 6.355], [6.32, 3.353, 6.41], [8.302, 7.084, 12.074], [7.35, 0.06, 10.182], [10.498, 6.438, 8.799], [7.095, 6.445, 11.203], [0.079, 5.263, 11.041], [3.289, 8.769, 6.709], [4.272, 9.977, 7.228], [7.49, 8.337, 12.747], [0.839, 0.571, 12.647], [4.914, 6.133, 10.049], [1.027, 1.058, 6.089], [5.679, 2.956, 9.413], [3.034, 5.487, 8.275], [5.423, 1.592, 10.145], [7.544, 6.204, 6.998], [9.481, 7.554, 11.079], [8.376, 9.32, 8.238], [6.587, 1.164, 13.912], [5.905, 0.258, 10.921], [3.107, 3.1, 7.384], [0.102, 6.146, 7.219], [7.594, 2.522, 5.825], [7.888, 10.376, 5.958], [9.202, 10.156, 13.367], [9.104, 5.886, 6.691], [1.35, 9.315, 8.42], [0.527, 1.093, 11.152], [9.822, 0.515, 10.203], [1.659, 7.466, 10.808], [2.081, 4.222, 7.919], [1.308, 1.248, 7.695], [0.946, 4.78, 6.912], [2.177, 1.953, 5.311], [0.479, 2.738, 11.389], [8.712, 1.345, 8.018], [8.063, 9.22, 14.024], [7.343, 9.203, 6.958], [6.665, 4.953, 6.417], [6.945, 10.219, 14.614], [1.139, 9.95, 5.831], [6.178, 0.794, 12.417], [3.683, 5.13, 9.747], [8.544, 0.18, 9.142], [5.803, 9.532, 7.35], [6.145, 2.661, 7.888], [0.892, 7.412, 6.57], [7.179, 6.339, 8.576], [9.854, 3.86, 14.094], [1.255, 3.624, 9.166], [0.118, 0.079, 14.035], [2.012, 0.276, 8.806], [4.918, 3.121, 5.573], [2.572, 4.872, 10.927], [10.025, 1.533, 5.729], [1.876, 0.713, 10.33], [9.368, 5.342, 14.52], [6.724, 4.103, 9.993], [3.613, 2.255, 6.084], [4.265, 3.67, 9.533], [8.684, 8.279, 15.119], [1.997, 9.741, 21.721], [9.003, 8.07, 22.851], [0.264, 5.633, 21.243], [0.232, 6.385, 19.37], [9.042, 2.717, 20.632], [7.161, 6.176, 16.942], [9.013, 4.644, 21.748], [3.983, 5.674, 17.348], [5.721, 8.253, 19.194], [7.254, 6.825, 22.979], [5.543, 10.064, 18.045], [7.16, 1.217, 20.448], [5.502, 1.677, 22.425], [2.415, 2.393, 14.702], [7.28, 6.536, 19.208], [5.576, 2.055, 18.63], [2.026, 9.901, 18.021], [6.276, 6.975, 15.162], [3.744, 0.342, 22.258], [7.246, 0.341, 22.27], [5.501, 8.078, 22.844], [2.481, 4.381, 17.249], [3.762, 3.714, 20.199], [0.28, 9.031, 19.772], [3.734, 1.613, 16.833], [3.756, 9.264, 23.561], [9.726, 9.422, 17.516], [9.004, 1.674, 22.441], [0.27, 0.23, 18.675], [1.763, 2.695, 16.713], [3.736, 0.375, 18.518], [3.764, 5.636, 21.241], [3.521, 6.27, 19.199], [2.003, 1.678, 22.423], [8.986, 6.904, 17.314], [1.992, 7.171, 21.044], [5.468, 2.72, 16.626], [3.728, 1.173, 20.393], [0.854, 9.348, 14.762], [7.56, 9.226, 19.233], [1.986, 2.752, 20.636], [5.514, 4.65, 21.738], [9.09, 1.508, 18.765], [0.243, 0.34, 22.268], [5.494, 7.17, 21.039], [3.754, 6.823, 22.982], [7.366, 1.971, 16.706], [0.249, 9.26, 23.57], [4.283, 7.431, 13.035], [7.23, 0.707, 18.477], [7.243, 9.262, 23.57], [8.184, 4.872, 15.639], [2.013, 4.648, 21.74], [0.254, 6.819, 22.988], [7.298, 3.736, 20.195], [7.269, 5.634, 21.241], [0.248, 3.713, 20.201], [7.848, 2.18, 13.919], [5.44, 7.274, 17.498], [5.503, 9.742, 21.709], [9.031, 2.695, 15.588], [3.813, 8.944, 19.47], [10.482, 8.049, 16.061], [9.155, 7.846, 19.085], [5.528, 2.784, 20.648], [2.0, 8.073, 22.85], [1.436, 7.342, 17.324], [5.791, 4.654, 17.454], [0.325, 1.21, 20.51], [9.007, 7.166, 21.043], [8.997, 9.737, 21.724], [1.98, 7.972, 19.112], [3.168, 8.816, 10.782], [3.441, 6.731, 15.69], [10.519, 6.233, 15.163], [4.64, 7.676, 14.76], [5.66, 7.996, 11.776], [1.798, 1.87, 18.578], [5.362, 1.781, 14.776], [3.811, 0.675, 15.086], [10.428, 3.371, 16.857], [3.479, 3.709, 13.98], [2.456, 5.06, 13.597], [0.553, 5.461, 17.588], [4.558, 4.232, 15.394], [4.351, 9.352, 15.141], [4.982, 9.475, 10.91], [8.979, 3.111, 12.655], [2.493, 6.468, 12.308]]}, "run_times": ["melt and quench of 2 cells with the learned potential PET-MAD, 64 runs (161 atoms): 2,930 to 5,419 s each on 4 vCPUs (AMD EPYC, Intel Xeon).", "r²SCAN relaxation, 127 runs (161 atoms): 95 to 744 s each on 16 vCPUs (AMD EPYC, Intel Xeon).", "HSE06 single point, 4 runs (161 atoms): 447 to 603 s each on 16 vCPUs (AMD EPYC, Intel Xeon)."]}